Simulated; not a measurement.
{"formula": "AgRhF4", "space_group": "C2/c", "property": "relaxed structure and formation energy", "method": {"name": "r²SCAN", "program": "dft", "known_error": "On oxides and halides in our tests, it missed measured formation enthalpies by 0.07 eV per atom and volumes by 1% on average. Its competing phases and elements may have used any of our builds. Put on one zero, their energies agreed within 0.13 meV per atom in nine of ten, but about one magnetic run in fifty ended in another state."}, "notes": ["A learned potential took the relaxation's first steps, and DFT finished it. No distortion of lower symmetry was looked for, except any that an order of spins or orbitals brings, so the crystal may be unstable against one.", "The hull is built from a list of measured and predicted phases of these elements, in the same method. Most of those were relaxed by a learned potential and then loosely by DFT, which in a few left the potential's cell as it was.", "In our tests the cohesive energies of 22 transition metals missed by 0.4 eV per atom on average, and a compound carries its elements' errors in proportion.", "A label such as F1 counts that element's sites, in the structure's order.", "The formation energy is relative to fcc Ag, fcc Rh and F₂ molecules.", "r²SCAN puts Cu's and Ag's filled d levels too high, so such a compound's gap is typically 1 to 2 eV too narrow, and can close."], "structure": {"cell": {"a": 7.346, "b": 11.156, "c": 5.335, "beta": 127.99}, "sites": [["Ag", "4e", 0, 0.1803, 0.25], ["Rh", "4e", 0, 0.5668, 0.25], ["F", "8f", 0.1803, 0.3126, 0.7269], ["F", "8f", 0.1916, 0.4417, 0.2253]], "relaxed_in": "r²SCAN", "before_relaxation": {"source": "a calculated one from the Alexandria database", "space_group": "C2/c", "cell": {"a": 7.359, "b": 11.621, "c": 5.397, "beta": 126.43}, "sites": [["Ag", "4e", 0, 0.1785, 0.25], ["Rh", "4e", 0, 0.5662, 0.25], ["F", "8f", 0.179, 0.3145, 0.7205], ["F", "8f", 0.1896, 0.4437, 0.2176]]}}, "values": {"formation_energy_eV_per_atom": -1.57, "energy_above_hull_meV_per_atom": 48, "cohesive_energy_eV_per_atom": 3.54, "band_gap_eV": 1.61, "gap_is_direct": false, "least_direct_gap_eV": 1.74, "density_g_per_cm3": 5.53, "volume_Å3_per_atom": 14.36, "magnetic_order": "none", "dimensions_of_bonding": 3, "is_polar": false, "nearest_neighbours_Å": {"Rh–F": 1.94, "Ag–F": 2.28}, "neighbours": {"Ag": "6 F (2 at 2.28, 2 at 2.50 and 2 at 2.65 Å)", "Rh": "6 F (2 at 1.94, 2 at 2.01 and 2 at 2.04 Å) [RhF₆ octahedron, angles 82 to 98°]", "F1": "1 Rh at 1.94 Å and 2 Ag at 2.28 and 2.50 Å", "F2": "2 Rh at 2.01 and 2.04 Å (98° apart) and 1 Ag at 2.65 Å"}, "shortest_distances_of_other_pairs_Å": {"Rh–Rh": 3.06, "Ag–Ag": 3.31, "Ag–Rh": 3.88}, "lowest_mixture_of_other_formulas": [{"formula": "Ag3RhF6", "space_group": "P2_1/c", "share_of_atoms": 0.556, "formation_energy_eV_per_atom": -1.463, "structure_is_by_analogy": true}, {"formula": "RhF3", "space_group": "R-3c", "share_of_atoms": 0.444, "formation_energy_eV_per_atom": -1.811, "structure_is_from": "the Materials Project"}], "energy_above_that_mixture_meV_per_atom": 48}, "notes_on_the_results": {"notes": ["Through its 6 F, Ag shares edges with 2 Ag, and corners with 8 Rh. Through its 6 F, Rh shares edges with 2 Rh, and corners with 8 Ag.", "Another structure of this formula, one built by analogy with a form of LiCoF₄, in space group P2_1/c, lies 43 meV per atom below the crystal. That structure has a formation energy of −1.613 eV per atom and 13.1 Å³ per atom, and is listed with 12 atoms in its primitive cell. On its own mesh of k-points, that structure's gap is 0.8 eV in r²SCAN (a full calculation, which looks between those k-points, may find it up to 1 eV narrower, or closed).", "No moments survive from a start with parallel spins.", "The band gap is indirect, from a point near k = (0.1, 0, −0.26) to a point near k = (0.16, 0.02, 0.39). The least direct gap lies at a point near k = (0.04, 0, −0.36). Here k is in the reciprocal axes of the conventional cell."]}, "run_times": {"relaxation_and_ground_state": ["The learned potential PET-MAD, first guess at the structure, which DFT may not use (12 atoms): 16 s on 4 vCPUs (Intel Xeon).", "r²SCAN single point, 2 runs (12 atoms): 13 s (48 k-points, spin-polarised) and 19 s (224 k-points) on 4 vCPUs (AMD EPYC).", "r²SCAN relaxation (12 atoms, 48 k-points, 7 steps): 16 s on 4 vCPUs (AMD EPYC).", "r²SCAN single point with band energies (12 atoms, 48 k-points, bands at 120 k-points): 8 s on 16 vCPUs (AMD EPYC).", "r²SCAN single point with band energies, 2 runs (12 atoms, 48 k-points): 12 s (bands at 51 k-points) and 13 s (bands at 53 k-points) on 4 vCPUs (AMD EPYC).", "Together these used 8.1 vCPU-minutes."]}}